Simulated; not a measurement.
{"formula": "YSiS3", "space_group": "P2_1/c", "property": "spin–orbit splittings at the band edges", "method": {"name": "r²SCAN with spin–orbit coupling", "program": "dft", "known_error": "In our tests on 11 semiconductors with no atom heavier than tellurium, r²SCAN's split-off energies were typically 5% under the measured ones (in Carrier and Wei, arXiv:cond-mat/0403409), while its gaps are usually too narrow, and its spin splittings have had only one test against measurement (Sakano et al., arXiv:1205.3005)."}, "notes": ["The bands, and so the gap, were made self-consistent with spin–orbit coupling, with no atom moved.", "The crystal has an inversion, which with time reversal keeps every level twofold, so no band's spins are split.", "Coordinates of k are in the reciprocal axes of the conventional cell.", "The remaining notes are on the crystal's structure and ground state.", "The gap in r²SCAN is typically 20 to 30% too narrow, by our tests."], "structure": {"cell": {"a": 6.489, "b": 7.182, "c": 10.977, "beta": 123.32}, "sites": [["Y", "4e", 0.2095, 0.1255, 0.2532], ["Si", "4e", 0.148, 0.6059, 0.067], ["S", "4e", 0.0684, 0.1767, 0.9247], ["S", "4e", 0.2817, 0.6901, 0.9382], ["S", "4e", 0.4164, 0.0221, 0.765]], "relaxed_in": "r²SCAN", "starting_structure": "a calculated one from the Alexandria database"}, "values": {"r²SCAN_gap_without_the_coupling_eV": 2.44, "r²SCAN_gap_with_the_coupling_eV": 2.44, "valence_top_at": "Γ", "conduction_bottom_at": "near k = (0.42, 0, −0.42)", "valence_spin_splitting_meV": 0, "valence_spin_splitting_coefficient_α_eV_Å": 0, "conduction_spin_splitting_meV": 0, "conduction_spin_splitting_coefficient_α_eV_Å": 0}, "ground_state": {"method": "r²SCAN", "program": "dft", "energy_above_hull_meV_per_atom": 32, "magnetic_order": "none"}, "notes_on_the_results": {"notes": ["Without the coupling, neither edge is a threefold level that lies clear of the other bands, so no split-off energy is given."]}, "run_times": {"this_property": ["r²SCAN+SOC single point with band energies (20 atoms, 24 k-points, with a search for the band edges over many further k-points): 17 s on 16 vCPUs (AMD EPYC)."]}}